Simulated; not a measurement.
{"material": "amorphous Co₅₁B₂₅Cr₁₆Al₈", "nominal_atomic_percent": {"Al": 8.0, "B": 25.0, "Co": 51.0, "Cr": 16.0}, "how_its_cells_were_made": "The learned potential PET-OMat-S 1.0 cooled 4 melts of about 100 atoms (starting temperature 2600 to 3000 K) at 72 to 82 K/ps, with its pressure corrected to DFT's, to 45% of their starting temperature, and then to 300 K in a few ps. VASP, in r²SCAN at one k-point, with collinear spin from a ferromagnetic start, then relaxed each glass's atoms and volume at 0 K. So fast a quench leaves more disorder than a real glass has, and the composition may really crystallise or unmix.", "cell": "Number 2 of 4. One cell's values scatter about the glass's.", "atoms_in_the_cell": {"Al": 8, "B": 25, "Co": 51, "Cr": 16}, "structure": {"method": "A learned potential's quench, relaxed in r²SCAN by VASP.", "cubic_cell_side_angstrom": 9.992, "positions_angstrom": {"Al": [[9.22, 2.77, 2.5], [7.93, 1.59, 4.74], [0.29, 0.68, 1.35], [0.34, 3.42, 4.87], [9.95, 4.37, 0.39], [8.51, 5.92, 8.65], [3.69, 1.44, 3.33], [4.61, 6.14, 1.22]], "B": [[2.44, 4.33, 7.48], [1.04, 7.18, 2.46], [6.77, 2.39, 7.95], [1.78, 2.85, 0.88], [4.69, 5.87, 4.06], [8.51, 1.67, 8.53], [4.96, 3.02, 7.94], [1.65, 2.87, 7.8], [3.5, 0.58, 6.05], [5.25, 8.8, 8.77], [0.24, 1.19, 3.79], [1.82, 4.28, 1.76], [7.25, 8.8, 2.42], [6.48, 5.09, 9.96], [6.57, 3.35, 4.37], [2.71, 3.15, 4.78], [5.67, 1.88, 4.21], [1.63, 0.24, 9.63], [8.4, 8.74, 6.58], [8.47, 5.75, 2.38], [1.4, 6.82, 9.49], [8.92, 7.64, 5.2], [7.0, 0.44, 1.41], [0.12, 9.42, 7.11], [9.9, 7.85, 9.24]], "Co": [[0.21, 4.3, 7.56], [3.58, 7.44, 9.44], [2.55, 1.09, 1.21], [7.19, 6.82, 1.27], [8.25, 3.57, 8.86], [9.66, 0.05, 8.93], [3.84, 8.78, 7.11], [7.77, 4.26, 1.21], [1.51, 5.28, 5.77], [9.66, 9.65, 5.11], [5.84, 2.65, 6.11], [8.51, 9.0, 0.79], [3.76, 3.63, 1.42], [3.61, 9.75, 9.48], [6.23, 5.1, 5.3], [0.9, 7.19, 4.51], [6.03, 4.96, 2.73], [8.54, 0.41, 2.86], [5.49, 0.3, 5.53], [9.91, 7.36, 6.99], [2.41, 6.37, 7.68], [2.0, 4.35, 9.46], [5.87, 0.18, 3.11], [0.6, 2.2, 9.35], [9.69, 6.73, 0.91], [1.81, 1.29, 5.09], [7.42, 6.77, 6.54], [5.07, 1.18, 0.83], [3.2, 6.98, 5.38], [6.89, 0.34, 9.23], [1.63, 2.67, 2.96], [5.97, 3.05, 9.8], [6.33, 8.78, 7.15], [7.39, 8.99, 4.71], [8.05, 8.21, 8.61], [7.72, 0.72, 6.94], [6.63, 2.44, 2.43], [5.81, 8.75, 0.74], [1.58, 8.54, 8.38], [8.27, 1.79, 0.57], [3.35, 2.56, 6.69], [0.33, 5.16, 2.87], [3.84, 9.29, 1.91], [8.13, 4.32, 3.82], [4.59, 3.59, 4.03], [4.85, 6.67, 7.25], [2.15, 6.08, 1.18], [3.73, 9.27, 4.48], [6.07, 6.88, 9.15], [1.56, 8.53, 0.89], [9.24, 5.63, 5.4]], "Cr": [[5.4, 7.66, 5.26], [2.7, 5.05, 3.61], [1.84, 8.84, 5.89], [3.1, 7.37, 3.02], [5.45, 7.73, 3.0], [6.31, 4.69, 7.76], [3.97, 4.75, 6.05], [5.0, 0.88, 7.8], [9.99, 1.67, 6.82], [4.27, 4.88, 8.94], [9.09, 7.88, 3.02], [7.35, 6.67, 3.94], [3.29, 2.31, 9.23], [2.05, 0.76, 7.62], [1.54, 9.43, 3.29], [8.1, 3.61, 6.32]]}}, "density": {"method": "The volume that VASP's r²SCAN gave after the learned potential's quench.", "known_error": "Against 31 measured amorphous metals it was 3% high on average, and its root-mean-square error in a change was 9%.", "g_per_cm3": 7.2}}